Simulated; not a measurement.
{"formula": "Y3Al5O12", "space_group": "Ia-3d", "property": "a dopant's or impurity's charge states, levels and formation energy", "of": {"defect": "Ba on Y's site"}, "series": ["Guests on Y's site in Y3Al5O12 (Ia-3d)", "Ba on Y's site in different crystals"], "results": {"r²SCAN": {"method": {"name": "r²SCAN supercell at one k-point, searched from several starting structures in PBEsol, corrected for its size, and set against HSE06's band edges, with the energies of the states that are stable or nearly so from a larger supercell of 160 atoms", "program": "VASP 6.6.1 for the supercells and the alignment of the band edges, and our DFT code for the host's permittivities, gap in HSE06 and competing phases, with our own scripts for the search, the relaxations and the size correction", "known_error": "As it's run here, 23 levels of single acceptors were 0.20 eV from measured ones on average, or 48% of their mean depth, and mostly too deep. It gave no value for 1 more, which may be the harder ones. The tests of the method as it's run here weren't blind: the calculation, and our rules for which values count, were refined after results on those cases had been seen, though nothing was fitted to them. With earlier builds and no larger supercell, a blind test missed our pass mark on 15 acceptors, whose depths were 0.20 eV from measured ones on average (75% of the mean depth), and mostly too large. Localised holes have come out as much as 0.8 eV too deep, which for Zn in Ga₂O₃ was 108% of the measured depth. Formation energies were checked only for 8 interstitial 3d metals in Si, and were 0.43 eV (16%) from measured ones on average, and mostly too low.", "formation_energies": "They are VASP's, all shifted by under 0.01 eV, which is our DFT code's difference from it on single points at a charge of −1, each with its own elements. That is because VASP's PAW files here are lighter."}, "values": {"host_band_gap_in_HSE06_eV": 6.25, "stable_charges": [0, -1], "further_charges_may_be_stable": true, "transition_levels": [{"charges": "0/-1", "rests_on": "the carrier's orbital in the distorted cell without it, which avoids self-interaction", "above_valence_band_eV": 1.59, "below_conduction_band_eV": 4.66, "kind": "hole localised at the defect"}], "formation_energy_with_fermi_level_at_valence_band_top_eV": {"0": 3.41, "-1": 5.0}, "formation_energy_with_fermi_level_in_mid_gap_eV": 1.88, "growth_for_these_energies": {"favours_the_defect": "most", "chemical_potentials_from_elements_at_0_K_eV": {"Ba": -5.18, "Y": -8.05}, "in_equilibrium_with": ["O₂ gas at 1000 K and 1 bar", "solid BaAl₂O₄ from the Materials Project", "solid YAlO₃ from the Materials Project"]}, "unpaired_electrons": {"0": 1, "-1": 0}, "capture_of_a_carrier": {"charge_before": 0, "captures": "electron", "zero_phonon_line_eV": 4.66, "relaxation_energy_eV": 1.0, "mean_phonon_energy_meV": 66, "huang_rhys_factor": 15.1, "classical_barrier_to_nonradiative_capture_eV": 3.37, "emission_peak_if_radiative_eV": 3.67, "emission_width_at_300_K_eV": 0.65}}, "bader_charges": {"method": "Bader's partition of r²SCAN's density in our DFT code, on VASP's structures and spins, in units of e. They are usually much smaller than formal charges.", "by_the_cell's_charge": {"−1": {"guest": 1.51, "atom_that_it_replaces": 2.25, "nearest_neighbours": [{"element": "Al", "count": 2, "mean_charge": 2.56, "in_the_perfect_crystal": 2.57}, {"element": "O", "count": 8, "mean_charge": -1.64, "in_the_perfect_crystal": -1.64}]}}}, "second_code": {"method": "Our DFT code repeated the stable states in r²SCAN as single points on VASP's structures and spins, with its own PAW files and its own energies of the elements. It then searched each for a lower electronic state, with the spin free and the atoms held. The structures, the band edges, any change in a larger supercell and any hydrogen-like estimate are taken from the first calculation, so those aren't checked. For a localised carrier only the closed shell at its structure was repeated, since its energy is taken from that.", "levels_above_valence_band": {"(0/−1)": {"VASP_eV": 1.59, "dft_eV": 1.58, "difference_as_percent_of_the_gap": -0.2}}, "formation_energy_from_the_elements_in_mid_gap": {"VASP_eV": 4.75, "dft_eV": 4.75, "difference_as_percent": 0.0}, "search_by_charge": {"−1": "It found no state more than 0.05 eV lower."}}}, "HSE06": {"method": {"name": "HSE06 supercell at one k-point, with the atoms relaxed from where r²SCAN left them after a search in PBEsol, and also from where the other hybrid did, and corrected for its size, with r²SCAN's changes of energy in a larger supercell of 160 atoms", "program": "Our DFT code, after the semilocal runs in VASP 6.6.1, with our own scripts for the search, the relaxations and the size correction", "known_error": "As it's run here, 22 levels of single acceptors were 0.12 eV from measured ones on average, or 29% of their mean depth. It gave no value for 2 more, which may be the harder ones. The tests of the method as it's run here weren't blind: the calculation, and our rules for which values count, were refined after results on those cases had been seen, though nothing was fitted to them. It usually binds a localised hole less deeply than the study in r²SCAN does."}, "values": {"host_band_gap_eV": 6.28, "stable_charges": [1, 0, -1], "further_charges_may_be_stable": true, "transition_levels": [{"charges": "+1/0", "above_valence_band_eV": 0.63, "below_conduction_band_eV": 5.65}, {"charges": "0/-1", "above_valence_band_eV": 0.99, "below_conduction_band_eV": 5.3}], "capture_of_a_carrier": {"charge_before": 0, "captures": "electron", "zero_phonon_line_eV": 5.3, "relaxation_energy_eV": 1.02, "mean_phonon_energy_meV": 65, "huang_rhys_factor": 15.7, "classical_barrier_to_nonradiative_capture_eV": 4.48, "emission_peak_if_radiative_eV": 4.28, "emission_width_at_300_K_eV": 0.66}}}, "DD-RSH-CAM": {"method": {"name": "DD-RSH-CAM supercell at one k-point, with the atoms relaxed from where r²SCAN left them after a search in PBEsol, and also from where the other hybrid did, and corrected for its size, with r²SCAN's changes of energy in a larger supercell of 160 atoms", "program": "Our DFT code, after the semilocal runs in VASP 6.6.1, with our own scripts for the search, the relaxations and the size correction", "known_error": "As it's run here, 20 levels of single acceptors were 0.53 eV from measured ones on average, or 122% of their mean depth, and mostly too deep. We count that as a miss. It gave no value for 4 more, which may be the harder ones. The tests of the method as it's run here weren't blind: the calculation, and our rules for which values count, were refined after results on those cases had been seen, though nothing was fitted to them. Localised holes have come out over 1 eV too deep, which for Li in MgO is over 150% of the measured depth."}, "values": {"host_band_gap_eV": 8.08, "stable_charges": [1, 0, -1], "further_charges_may_be_stable": true, "transition_levels": [{"charges": "+1/0", "above_valence_band_eV": 2.0, "below_conduction_band_eV": 6.08}, {"charges": "0/-1", "above_valence_band_eV": 2.34, "below_conduction_band_eV": 5.74}], "capture_of_a_carrier": {"charge_before": 0, "captures": "electron", "zero_phonon_line_eV": 5.74, "relaxation_energy_eV": 1.35, "mean_phonon_energy_meV": 67, "huang_rhys_factor": 20.3, "classical_barrier_to_nonradiative_capture_eV": 3.55, "emission_peak_if_radiative_eV": 4.39, "emission_width_at_300_K_eV": 0.76}}}}, "agreement": "The functionals r²SCAN, HSE06 and DD-RSH-CAM agree that this defect can turn negative (an acceptor level), but not on whether it can also turn positive (a donor level): in r²SCAN it is stable at a charge of 0 and −1; in HSE06 and DD-RSH-CAM at +1, 0 and −1. A level counts here however deep it is, and needn't dope the crystal. In r²SCAN a state at a disputed charge isn't counted, so that difference may not be real. Further charges may be stable in each. Of the levels that can be compared, (+1/0) differs most: HSE06 and DD-RSH-CAM put it 10% and 25% of the way up their gaps, and differ by 15% of the gap. These results aren't independent: the hybrids start from r²SCAN's structures and spins, or from each other's, and try no other charge, and r²SCAN takes HSE06's band edges.", "formation_energy_from_the_elements_in_mid_gap": {"about": "The guest comes from its element at 0 K, and any atom that it replaces returns to its own, so no compound limits their chemical potentials. The Fermi level is in the middle of HSE06's gap, and each method has its own lowest charge there. The elements have r²SCAN's structures and magnetic orders in each method, but for weak moments and moves worth under 0.05 eV, and any change that r²SCAN found in a larger supercell is added in each. Unless it's noted otherwise, the r²SCAN and rev-vdW-DF2 values are VASP's, shifted by our DFT code's difference from it on single points in r²SCAN. The HSE06 value comes from the same code and supercells as its levels, with no dispersion forces. The rev-vdW-DF2 value comes from single points in VASP on r²SCAN's structures and spins, at each charge within 0.5 eV of the lowest in r²SCAN. HSE06's and rev-vdW-DF2's formation energies haven't been checked against measurements. HSE06's value rests on elemental Y, and a hybrid is poorly suited to a metal with partly filled d bands.", "r²SCAN": {"program": "VASP, shifted towards our DFT code", "charge": -1, "energy_eV": 4.75}, "HSE06": {"program": "our DFT code", "charge": -1, "energy_eV": 4.73, "by_charge_with_fermi_level_at_valence_band_top_eV": {"+1": 6.25, "0": 6.89, "−1": 7.87}}, "rev-vdW-DF2": {"program": "VASP, shifted towards our DFT code", "charge": -1, "energy_eV": 4.43}, "agreement": {"on_the_sign": "they agree", "spread_eV": 0.32, "spread_as_percent_of_the_mean_size": 7}}, "explaining_quantities": {"about": "These are for the first supercell, and the charges that came out stable, except those whose energy is only an estimate. Each functional relaxes from the last one's structure, and stops once it's predicted to gain under 8 meV more (16 in r²SCAN, after its first step), so distances may be a few hundredths of an Å off its own minimum, or still the last one's. One k-point can split bonds that should be equal, by as much as 6% for a soft centre in a narrow gap, and so a splitting of that size doesn't show a real distortion. A guest's move off its site may be false too. Orbitals are Kohn–Sham ones at the supercell's one k-point, which misses the band edges, and count from that functional's own valence-band top with no correction for the cell's charge, so they aren't transition levels. The nearest atoms needn't all be bonded.", "host_band_edges_on_r²SCAN's_structure_with_the_mean_potentials_aligned": {"r²SCAN": {"valence_band_top_eV": 0.0, "conduction_band_bottom_eV": 5.12}, "HSE06": {"valence_band_top_eV": -0.83, "conduction_band_bottom_eV": 5.42}}, "host_static_permittivity_in_r²SCAN_principal_values": [11.2, 11.2, 11.2], "r²SCAN": {"moments_and_shares": "within VASP's atomic spheres", "nearest_atoms_of_the_replaced_atom_Å": {"O": [2.31, 2.31, 2.31, 2.31, 2.44, 2.44, 2.44, 2.44]}, "by_charge": {"0": {"nearest_atoms_Å": {"O": [2.46, 2.46, 2.51, 2.51, 2.59, 2.6, 2.61, 2.62], "Al": [3.05]}, "guest_off_its_site_Å": 0.04, "largest_move_of_a_host_atom_Å": 0.2, "percent_of_the_trapped_carrier_on_the_guest": 10}, "-1": {"nearest_atoms_Å": {"O": [2.52, 2.52, 2.52, 2.53, 2.61, 2.61, 2.61, 2.62], "Al": [3.05, 3.06]}, "guest_off_its_site_Å": 0.01, "largest_move_of_a_host_atom_Å": 0.22, "the_cell's_moment_μB": 0, "highest_filled_orbital": {"eV": 0.5, "percent_on_the_guest": 10}, "lowest_empty_orbital": {"eV": 5.37, "percent_on_the_guest": 2}}}}, "HSE06": {"moments_and_shares": "Hirshfeld's and Voronoi's, in our DFT code", "nearest_atoms_of_the_replaced_atom_Å": {"O": [2.3, 2.3, 2.31, 2.31, 2.44, 2.44, 2.44, 2.44]}, "by_charge": {"+1": {"nearest_atoms_Å": {"O": [2.46, 2.46, 2.49, 2.5, 2.59, 2.59, 2.6, 2.6]}, "guest_off_its_site_Å": 0.03, "largest_move_of_a_host_atom_Å": 0.22, "the_cell's_moment_μB": 2, "moment_on_the_guest_μB": 0.12, "highest_filled_orbital": {"eV": 0.0, "percent_on_the_guest": 5}, "lowest_empty_orbital": {"eV": 1.41, "percent_on_the_guest": 6}}, "0": {"nearest_atoms_Å": {"O": [2.44, 2.45, 2.5, 2.51, 2.59, 2.59, 2.62, 2.62]}, "guest_off_its_site_Å": 0.05, "largest_move_of_a_host_atom_Å": 0.21, "the_cell's_moment_μB": 1, "moment_on_the_guest_μB": 0.08, "highest_filled_orbital": {"eV": 0.28, "percent_on_the_guest": 6}, "lowest_empty_orbital": {"eV": 1.52, "percent_on_the_guest": 9}}, "-1": {"nearest_atoms_Å": {"O": [2.52, 2.52, 2.52, 2.52, 2.61, 2.61, 2.61, 2.62], "Al": [3.04, 3.05]}, "guest_off_its_site_Å": 0.0, "largest_move_of_a_host_atom_Å": 0.22, "the_cell's_moment_μB": 0, "highest_filled_orbital": {"eV": 0.48, "percent_on_the_guest": 9}, "lowest_empty_orbital": {"eV": 6.55, "percent_on_the_guest": 3}}}}, "DD-RSH-CAM": {"moments_and_shares": "Hirshfeld's and Voronoi's, in our DFT code", "nearest_atoms_of_the_replaced_atom_Å": {"O": [2.3, 2.3, 2.3, 2.3, 2.46, 2.46, 2.46, 2.46]}, "by_charge": {"+3": {"is_settled": false, "nearest_atoms_Å": {"O": [2.44, 2.47, 2.48, 2.48, 2.53, 2.58, 2.6, 2.62]}, "guest_off_its_site_Å": 0.28, "largest_move_of_a_host_atom_Å": 0.88, "the_cell's_moment_μB": 2, "moment_on_the_guest_μB": 0.1, "highest_filled_orbital": {"eV": -0.12, "percent_on_the_guest": 3}, "lowest_empty_orbital": {"eV": 4.07, "percent_on_the_guest": 5}}, "+1": {"nearest_atoms_Å": {"O": [2.46, 2.46, 2.51, 2.51, 2.6, 2.61, 2.62, 2.62]}, "guest_off_its_site_Å": 0.01, "largest_move_of_a_host_atom_Å": 0.24, "the_cell's_moment_μB": 2, "moment_on_the_guest_μB": 0.11, "highest_filled_orbital": {"eV": -0.03, "percent_on_the_guest": 5}, "lowest_empty_orbital": {"eV": 4.13, "percent_on_the_guest": 6}}, "0": {"nearest_atoms_Å": {"O": [2.47, 2.49, 2.5, 2.5, 2.61, 2.61, 2.63, 2.63], "Al": [3.05]}, "guest_off_its_site_Å": 0.03, "largest_move_of_a_host_atom_Å": 0.25, "the_cell's_moment_μB": 1, "moment_on_the_guest_μB": 0.06, "highest_filled_orbital": {"eV": 0.29, "percent_on_the_guest": 7}, "lowest_empty_orbital": {"eV": 4.35, "percent_on_the_guest": 8}}, "-1": {"nearest_atoms_Å": {"O": [2.51, 2.51, 2.52, 2.52, 2.63, 2.63, 2.63, 2.63], "Al": [3.04, 3.05]}, "guest_off_its_site_Å": 0.0, "largest_move_of_a_host_atom_Å": 0.22, "the_cell's_moment_μB": 0, "highest_filled_orbital": {"eV": 0.53, "percent_on_the_guest": 10}, "lowest_empty_orbital": {"eV": 8.35, "percent_on_the_guest": 3}}}}}, "structure": {"host": {"relaxed_in": "r²SCAN", "relaxed_by": "our DFT code", "cell": {"a": 12.01}, "sites": [["Y", "24c", 0.125, 0, 0.25], ["Al", "16a", 0, 0, 0], ["Al", "24d", 0.375, 0, 0.25], ["O", "96h", 0.0307, 0.0504, 0.649]], "starting_structure": "a measured one from the Crystallography Open Database"}, "defect_in_r²SCAN": {"supercell_vectors_Å": [[6.005, 6.005, -6.005], [6.005, 6.005, 6.005], [6.005, -6.005, -6.005]], "the_16_nearest_atoms_from_the_guest_by_charge_Å": {"0": [["O", -2.04, -0.66, 1.21], ["O", 2.01, 1.25, -0.68], ["O", 2.05, -1.31, 0.63], ["O", -2.01, 0.67, -1.35], ["O", 0.29, 0.35, 2.55], ["O", -0.26, 2.57, 0.32], ["O", -0.26, -2.57, -0.39], ["O", 0.29, -0.37, -2.58], ["Al", 3.05, -0.03, -0.02], ["Al", -3.08, 0.04, -0.14], ["Al", 1.53, 3.03, -0.04], ["Al", 1.54, -3.04, -0.03], ["Al", -1.47, 0.01, 3.08], ["Al", -1.5, 0.0, -3.07], ["Y", 1.54, -1.51, 2.97], ["Al", -1.49, 3.04, 1.47]], "-1": [["O", 2.06, -1.3, 0.66], ["O", 2.06, 1.31, -0.66], ["O", -2.06, -0.65, 1.3], ["O", -2.06, 0.66, -1.3], ["O", -0.27, -2.57, -0.36], ["O", 0.27, -0.36, -2.57], ["O", 0.27, 0.37, 2.57], ["O", -0.27, 2.58, 0.36], ["Al", 3.05, 0.0, 0.0], ["Al", -3.06, 0.0, 0.0], ["Al", 1.53, -3.02, 0.01], ["Al", -1.53, 0.01, -3.03], ["Al", -1.53, 0.0, 3.03], ["Al", 1.53, 3.03, -0.01], ["Y", 1.51, -1.49, 3.0], ["Y", -1.51, -2.99, 1.49]]}}}, "notes": {"on all the methods": ["Charges from +3 to −1 were calculated, in a supercell of 80 atoms whose images lie 10.4 Å apart. There, at one mean-value k-point, away from Γ, VASP relaxed 52 defect structures with PBEsol, and then, with r²SCAN, the best at each charge that the defect held. A relaxation stops, often at its first step in the second functional, once it is predicted to gain under 4 meV more in the first or 8 meV in the second (16 after its first step), and that gain is counted. One that runs out of steps may have up to 50 meV left. The size correction (after Kumagai and Oba) uses a static permittivity of 11.2. Of the structures in PBEsol, 24 began from random distortions, at charges of +2, +1, 0 and −1, and six of these came to no usable end. Where PBEsol left other forms near the best there, the lowest few were relaxed in r²SCAN too. That stage found no clearly lower state that is counted.", "Only the nearest neighbours are listed, so longer bonds may be left out.", "Every value leaves out spin–orbit coupling, which in r²SCAN hardly changes the host's gap.", "The host was relaxed with its symmetry kept. On a coarser k-mesh that both codes took, VASP's gap with the supercell's PAW files differs from our DFT code's in HSE06 by +0.012 eV (+0.2%).", "DD-RSH-CAM's share of exact exchange comes from the electronic permittivity in r²SCAN, and wasn't made self-consistent. Fitted to the screening in the random-phase approximation on r²SCAN's bands, its inverse range is 1.45 Å⁻¹.", "The search can still miss a lower structure. In 91 settled defects of a random sample, twelve further random starting structures at each charge that they held lowered the least energy at some Fermi level by over 0.1 eV in 11, in r²SCAN's first supercell. The median of those falls was 0.4 eV (17% of the gap), and the largest 1.9 eV. Counting unstable charges too, 27 of 424 states fell by over 0.1 eV. This record's values include no such further random structures.", "To scale any error here, 0.1 eV is 1.6% of this crystal's gap in HSE06. The tests and other runs of ours that the methods' notes cite mostly used earlier builds of the programs."], "on r²SCAN": ["Aligned by the mean electrostatic potential, HSE06's valence-band top lies 0.83 eV below r²SCAN's, and its conduction-band bottom 0.31 eV above r²SCAN's, whose gap is 5.12 eV with the supercell's settings. Unless it is said below, a deep level stays put while those edges move, so its depth changes by that edge's shift.", "With r²SCAN, VASP also relaxed the states that are stable or nearly so in a larger supercell, of 160 atoms whose images lie 12.0 Å apart, and corrected them likewise. That changed their energies by −0.04 eV at 0, −0.02 eV at 0 with the hole trapped and −0.08 eV at −1. The results include those changes, while the structures and the relaxation that follows a capture are the first cell's. Any other charge takes the change of the nearest one that was repeated without a trapped carrier. Counting from the valence-band top, the first cell alone gave (0/−1) at 1.65 eV.", "At the level (0/−1) the hole is localised on a single O (one with 2 Al, 1 Ba and 1 Y neighbours). Its energy is taken from the orbital that it empties, in the distorted cell with that orbital filled, since r²SCAN would spread it out, and moves with the valence-band top from r²SCAN to HSE06. It isn't known whether the defect can turn positive, since no starting structure put a second hole into the first one's distortion.", "At a charge of −1, it has 8 O at 2.52 to 2.62 Å and 2 Al at 3.05 Å, where Y had 8 O at 2.31 to 2.44 Å and 2 Al at 3.00 Å. At a charge of 0 the defect has the localised hole. 63% of its orbital is on one O, with 11% on another O and 10% on one Ba, up to 4.9 Å away. The first O's 2 bonds to Al, of 1.76 to 1.92 Å, lengthen by between 0.07 and 0.15 Å, its bond to Y, of 2.41 Å, lengthens by 0.14 Å, and its bond to Ba, of 2.52 Å, shortens by 0.06 Å.", "At a charge of 0 the defect can capture an electron from the conduction-band bottom, which frees 4.66 eV. The atoms then move, by 1.8 amu^½ Å in mass-weighted distance, and give 1.00 eV to phonons, so the emission peaks at 3.67 eV. Of that relaxation, 0.41 eV is the correction for the cell's size, mostly for the ions' polarisation beyond it. The motion and its forces are only those within the cell. By the forces that set off that motion, the phonons' mean energy is 66 meV, and so the Huang–Rhys factor is 15. That makes the band 0.60 eV wide at half its height in the cold, and 0.65 eV at 300 K. The two states' parabolas cross 3.4 eV up, which is the classical barrier to capture without light. Any error in HSE06's gap passes into these energies. Stiff modes rule the phonons' mean energy, so the Huang–Rhys factor is a lower bound. The electron is taken from its band's edge, though by this method it first traps itself in this crystal, by perhaps 0.25 eV, which would lower the zero-phonon line by as much. In our tests of an earlier version of this method in GaN, emission peaks were 0.15 to 0.9 eV too low, or 4 to 26% of its gap.", "At a charge of +1, r²SCAN's own state would be stable. It is left out, since this method can't put a further hole's energy on the same footing as the trapped first one's, so the defect may well turn positive.", "These further numbers aren't settled. A state at a charge of +1 isn't counted, since this method can't put a further, loosely held hole on the same footing as the trapped first one. If it is counted, then by r²SCAN's own states, at +3, +2, +1, 0 and −1, without the trapped one, (+1/0) lies 0.92 eV above the valence-band top.", "By this method a hole also traps itself in the perfect crystal, by 0.66 eV, so no more than the rest of its depth binds it to the defect.", "O₂ is taken as no richer than at 1000 K and 1 bar, and all else is at 0 K. With the Fermi level less than 1.25 eV below the conduction-band bottom its energy is below zero, so it would form until it had pushed the Fermi level back.", "HSE06 often makes so wide a gap too narrow, by a few tenths of an eV or, in the widest, by over 2 eV, so levels may lie further from one edge or both than is given, and one just inside the true gap may be missed. The edges' error also passes into the formation energies of charged states, and of those with a shallow or localised carrier.", "The chemical potentials rest on energies at 0 K in r²SCAN, by our DFT code, of the elements, the host and any competing phases, each relaxed within its symmetry and searched for lower magnetic states in small cells. Those phases were picked from lists of known and predicted crystals by earlier calculations and learned potentials' estimates, so one may have been missed. Unmeasured cells that seem to be only the host with a little of the guest weren't counted."], "on HSE06": ["Our DFT code then relaxed the perfect cell and seven of the defect's structures in HSE06, on the same lattice. The perfect cell's atoms moved by up to 0.01 Å, which gained 0.02 eV, and the defect's structures were given the same moves beforehand. The valence-band top and the gap of 6.28 eV are HSE06's by our DFT code for the crystal's own cell, whose atoms were relaxed likewise, but on a k-mesh and with its symmetry kept. That widened the gap by 0.03 eV.", "At each structure's end our DFT code searched for a lower electronic state, with the net spin free. The atoms were held in that search, so it can miss a state that is lower only once they have moved. For the states that count it found none more than 0.03 eV lower.", "At a charge of +1 the defect was also relaxed from the structure and spin that it has in DD-RSH-CAM, which gave the state that counts, whose gain on relaxing is from there.", "With r²SCAN, VASP also relaxed the states that are stable or nearly so in a larger supercell, of 160 atoms whose images lie 12.0 Å apart, and corrected them likewise. That changed their energies by −0.02 eV at 0 and −0.08 eV at −1. HSE06 wasn't run in that cell, and its energies at those charges are given the same changes. Any other charge takes the change of the nearest one that was repeated without a trapped carrier. Where its own hole is spread and not trapped, that state takes the change of the one without it.", "As the Fermi level rises through the gap, the defect's charge goes from +1 to 0, then −1. (+1/0) lies 0.63 eV above the valence-band top and 5.65 eV below the conduction-band bottom. (0/−1) lies 0.99 eV above the valence-band top and 5.30 eV below the conduction-band bottom.", "Counting from the valence-band top, the study from r²SCAN's energies, in HSE06's gap of 6.25 eV on r²SCAN's structure, has (0/−1) at 1.59 eV. That study's energy at a charge of 0 isn't plain r²SCAN's, whose self-interaction tends to spread a carrier. The trapped hole's energy is taken from its orbital, as calculated in the same structure without that carrier.", "At a charge of −1, it has 8 O at 2.52 to 2.62 Å and 2 Al at 3.04 Å, where Y had 8 O at 2.30 to 2.44 Å and 2 Al at 3.00 Å. At a charge of 0, with one unpaired electron and 60% of the atoms' spin on one O, it has 8 O at 2.44 to 2.62 Å, where Y had 8 O at 2.30 to 2.44 Å. At a charge of +1, with two unpaired electrons and 67% of the atoms' spin on two O, it has 8 O at 2.46 to 2.60 Å, where Y had 8 O at 2.30 to 2.44 Å.", "The defect's own relaxation in HSE06 gained 0.27 eV at +3, 0.08 eV at +2, 0.05 eV at +1, 0.01 eV at 0 and 0.01 eV at −1. With self-interaction taken out, the study in r²SCAN traps a hole 1.59 eV from the valence-band top, at a charge of 0. Methods can differ by half an eV or more on such a carrier, even on one structure.", "At a charge of 0 the defect can capture an electron from the conduction-band bottom, which frees 5.30 eV. The atoms then move, by 1.9 amu^½ Å in mass-weighted distance, and give 1.02 eV to phonons, so the emission peaks at 4.28 eV. Of that relaxation, 0.39 eV is the correction for the cell's size, mostly for the ions' polarisation beyond it. The motion and its forces are only those within the cell. By the forces that set off that motion, the phonons' mean energy is 65 meV, and so the Huang–Rhys factor is 16. That makes the band 0.61 eV wide at half its height in the cold, and 0.66 eV at 300 K. The two states' parabolas cross 4.5 eV up, which is the classical barrier to capture without light. Any error in HSE06's gap passes into these energies. Stiff modes rule the phonons' mean energy, so the Huang–Rhys factor is a lower bound. This hybrid's light, as it's calculated here, wasn't checked against measurement.", "No starting structure put a second hole into the first one's distortion, so a state with two may lie lower than any here, which would deepen its level or add one.", "HSE06 often makes so wide a gap too narrow, by a few tenths of an eV or, in the widest, by over 2 eV, so levels may lie further from one edge or both than is given, and one just inside the true gap may be missed.", "The search can miss holes that are trapped on separate anions, and the hybrid was given a further start for them only where its notes say so, on one choice of atoms. So a state with several holes may lie lower than any here, by some tenths of an eV or more, which would move or add levels on the valence band's side."], "on DD-RSH-CAM": ["Our DFT code then relaxed the perfect cell and seven of the defect's structures in DD-RSH-CAM, on the same lattice. The perfect cell's atoms moved by up to 0.02 Å, which gained 0.08 eV, and the defect's structures were given the same moves beforehand. The valence-band top and the gap of 8.08 eV are DD-RSH-CAM's by our DFT code for the crystal's own cell, whose atoms were relaxed likewise, but on a k-mesh and with its symmetry kept. That widened the gap by 0.01 eV. DD-RSH-CAM's share of exact exchange falls from 100% at short range to 29% at long range, which is the inverse of the crystal's electronic permittivity, and is half way between at 0.3 Å.", "At a charge of +3, some of the holes are in a bond between the host's own O atoms. In DD-RSH-CAM the lowest such bond that we found in the perfect crystal, calculated likewise, has its own level (+2/0) 1.56 eV above the valence-band top. The defect's state in DD-RSH-CAM lies 1.05 eV higher than it would with such holes in such bonds far away (by that bond's energy in the first supercell), so they are taken as the host's, and that method counts no charge from +3 up. Whether a charge more positive than +1 is stable isn't known.", "At each structure's end our DFT code searched for a lower electronic state, with the net spin free. The atoms were held in that search, so it can miss a state that is lower only once they have moved. For the states that count it found none more than 0.03 eV lower.", "At a charge of +1 the defect was also relaxed from the structure and spin that it has in HSE06, which gave no clearly lower state that it holds tightly.", "With r²SCAN, VASP also relaxed the states that are stable or nearly so in a larger supercell, of 160 atoms whose images lie 12.0 Å apart, and corrected them likewise. That changed their energies by −0.02 eV at 0 and −0.08 eV at −1. DD-RSH-CAM wasn't run in that cell, and its energies at those charges are given the same changes. Any other charge takes the change of the nearest one that was repeated without a trapped carrier. Where its own hole is spread and not trapped, that state takes the change of the one without it.", "As the Fermi level rises through the gap, the defect's charge seems to go from +3 to +1, then 0, then −1. (+3/+1) isn't settled, and came out 1.06 eV above the valence-band top and 7.02 eV below the conduction-band bottom. It takes more than one electron at once, but there the charge +2 lies 0.01 eV higher, so near that a negative U isn't shown. (+1/0) lies 2.00 eV above the valence-band top and 6.08 eV below the conduction-band bottom. (0/−1) lies 2.34 eV above the valence-band top and 5.74 eV below the conduction-band bottom.", "Counting from the valence-band top, the study from r²SCAN's energies, in HSE06's gap of 6.3 eV, has (0/−1) at 1.59 eV. That puts (0/−1) 4.66 eV below HSE06's conduction-band bottom. That study's energy at a charge of 0 isn't plain r²SCAN's, whose self-interaction tends to spread a carrier. The trapped hole's energy is taken from its orbital, as calculated in the same structure without that carrier.", "At a charge of −1, it has 8 O at 2.51 to 2.63 Å and 2 Al at 3.05 Å, where Y had 8 O at 2.30 to 2.46 Å and 2 Al at 3.00 Å. At a charge of 0, with one unpaired electron and 80% of the atoms' spin on one O, it has 8 O at 2.47 to 2.63 Å, where Y had 8 O at 2.30 to 2.46 Å. At a charge of +1, with two unpaired electrons and 81% of the atoms' spin on two O, it has 8 O at 2.46 to 2.62 Å, where Y had 8 O at 2.30 to 2.46 Å. At a charge of +3, with two unpaired electrons and 82% of the atoms' spin on two O, it has 8 O at 2.44 to 2.62 Å, where Y had 8 O at 2.30 to 2.46 Å, and lies 0.3 Å off the site, and 2 O atoms have moved 0.7 to 0.9 Å off their sites, and two O have formed a bond of 1.44 Å.", "The defect's own relaxation in DD-RSH-CAM gained 1.17 eV at +3, 0.53 eV at +2, 0.88 eV at +1, 0.09 eV at 0 and 0.01 eV at −1. With self-interaction taken out, the study in r²SCAN traps a hole 1.59 eV from the valence-band top, at a charge of 0. Methods can differ by half an eV or more on such a carrier, even on one structure.", "At a charge of 0 the defect can capture an electron from the conduction-band bottom, which frees 5.74 eV. The atoms then move, by 2.3 amu^½ Å in mass-weighted distance, and give 1.35 eV to phonons, so the emission peaks at 4.39 eV. Of that relaxation, 0.40 eV is the correction for the cell's size, mostly for the ions' polarisation beyond it. The motion and its forces are only those within the cell. By the forces that set off that motion, the phonons' mean energy is 67 meV, and so the Huang–Rhys factor is 20. That makes the band 0.71 eV wide at half its height in the cold, and 0.76 eV at 300 K. The two states' parabolas cross 3.6 eV up, which is the classical barrier to capture without light. Any error in DD-RSH-CAM's gap passes into these energies. Stiff modes rule the phonons' mean energy, so the Huang–Rhys factor is a lower bound. This hybrid's light, as it's calculated here, wasn't checked against measurement.", "No starting structure put a second hole into the first one's distortion, so a state with two may lie lower than any here, which would deepen its level or add one.", "In our tests on oxides of Zn, Cd or main-group metals, DD-RSH-CAM's gap was usually wider than the measured one, in nine of them by 0.7 eV on average. So this gap may be too wide, and levels may lie nearer one edge or both than is given.", "The search can miss holes that are trapped on separate anions, and the hybrid was given a further start for them only where its notes say so, on one choice of atoms. So a state with several holes may lie lower than any here, by some tenths of an eV or more, which would move or add levels on the valence band's side."]}, "run_times": ["HSE06 single point, with a search for lower states, in our DFT code, 2 runs (80 atoms): 205 to 378 s each on 8 vCPUs (AMD EPYC, Intel Xeon).", "HSE06 relaxation, with a search for lower states, in our DFT code, 8 runs (80 atoms): 130 to 2,890 s each on 8 vCPUs (AMD EPYC, Intel Xeon).", "HSE06 band edges of the host in our DFT code (80 atoms): 66 s on 16 vCPUs (AMD EPYC).", "HSE06 relaxation of the host's own cell in our DFT code (80 atoms): 94 s on 8 vCPUs (AMD EPYC).", "HSE06 band edges of the host in our DFT code (80 atoms): 434 s on 8 vCPUs (Intel Xeon).", "DD-RSH-CAM single point, with a search for lower states, in our DFT code, 2 runs (80 atoms): 325 to 394 s each on 8 vCPUs (AMD EPYC, Intel Xeon).", "DD-RSH-CAM relaxation, with a search for lower states, in our DFT code, 8 runs (80 atoms): 237 to 8,502 s each on 8 vCPUs (AMD EPYC, Intel Xeon).", "DD-RSH-CAM band edges of the host in our DFT code (80 atoms): 80 s on 16 vCPUs (AMD EPYC).", "DD-RSH-CAM relaxation of the host's own cell in our DFT code (80 atoms): 570 s on 8 vCPUs (Intel Xeon).", "DD-RSH-CAM band edges of the host in our DFT code (80 atoms): 540 s on 8 vCPUs (Intel Xeon).", "HSE06 single point of a reference in our DFT code, 2 runs (1 to 2 atoms): 19 to 32 s each on 8 vCPUs (AMD EPYC).", "r²SCAN single point, with a search for lower states, in our DFT code, 3 runs (80 atoms): 41 to 56 s each on 8 vCPUs (AMD EPYC, Intel Xeon).", "r²SCAN single point of a reference in our DFT code, 2 runs (1 to 2 atoms): 2 to 11 s each on 8 vCPUs (AMD EPYC, Intel Xeon)."]}